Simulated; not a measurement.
{"formula": "AgCuSnF6", "space_group": "P-31c", "property": "Bader charges", "method": {"name": "r²SCAN, with Bader's analysis of the density", "program": "our DFT code", "known_error": "In our tests on over 100 crystals, our DFT code's and VASP's mean charges of an element differed by 0.01 e in the median, and by about 0.3 e at most, in perchlorates, where our DFT code's match a calculation with all the electrons."}, "notes": ["A Bader charge is not an oxidation state: in a salt it's usually smaller, and in an alloy it also counts how the atoms share the space.", "Our own script averages the atoms' charges, and gives any maximum of the density on a bond between two like atoms of a non-metal or metalloid to those atoms.", "Electrons between the atoms, as in an electride, count as an atom's unless the density has a maximum there.", "The values leave out spin–orbit coupling.", "The remaining notes are on the crystal's structure and ground state.", "Without a U, r²SCAN can turn an insulating oxide or halide with moments into a metal.", "r²SCAN can give a metal moments that are too large, or that the real one lacks, and can choose the wrong order."], "caution": "The crystal's structure or ground state is in some doubt; see the notes after the results.", "structure": {"cell": {"a": 5.628, "c": 9.811}, "sites": [["Ag", "2b", 0, 0, 0], ["Cu", "2c", "1/3", "2/3", 0.25], ["Sn", "2d", "2/3", "1/3", 0.25], ["F", "12i", 0.0307, 0.3803, 0.6384]], "relaxed_in": "r²SCAN", "starting_structure": "a calculated one from the Alexandria database"}, "values": {"mean_charges_e": {"Ag": 0.83, "Cu": 0.89, "Sn": 2.79, "F": -0.75}, "mean_basin_volumes_Å3": {"Ag": 20.8, "Cu": 13.0, "Sn": 9.6, "F": 15.2}}, "ground_state": {"method": "r²SCAN", "program": "our DFT code", "energy_above_hull_meV_per_atom": 120, "magnetic_order": "ferromagnetic", "kind_of_order_is_decided_in_this_method": false}, "notes_on_the_results": {"notes": ["The remaining notes are on the crystal's structure and ground state.", "The magnetic order is undecided, since the lowest states are too close to rank with confidence."]}, "run_times": {"this_property": ["Our DFT code, r²SCAN single point with Bader charges (18 atoms, 405 k-points, spin-polarised): 60 s on 16 vCPUs (AMD EPYC)."]}}